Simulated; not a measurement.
{"formula": "CsCoHfS3", "space_group": "P2_1/m", "property": "refractive index and optical absorption", "method": {"name": "r²SCAN by independent particles, moved to HSE06's gap, without excitons, local fields, phonons or spin–orbit coupling", "program": "dft", "known_error": "We have no test on magnets, and in our tests on 54 other crystals with direct gaps over 1.2 eV, it missed the refractive index measured below the gap by 3% on average."}, "notes": ["In a magnet one shift for all transitions is crude, and those within an ion's own shell, which colour many such crystals, are missing.", "HSE06 can open a false gap in a magnetic chalcogenide, pnictide or intermetallic compound of V, Cr, Fe, Co or Ni that is really a metal, or make a real gap far too wide: in one of our tests three times the measured one.", "The onsets share the error of HSE06's gap. In our tests on 44 magnetic insulators of 3d metals, HSE06 missed the measured gap, mostly an edge of absorption, by 0.7 eV on average, and was usually too wide.", "Coordinates of k are in the reciprocal axes of the conventional cell.", "The remaining notes are on the crystal's structure and ground state.", "r²SCAN's large moments can open a gap in a chalcogenide or pnictide of Fe, Co or Ni that is really a metal, as FeSe is, though a real gap may also be over twice as wide.", "r²SCAN can choose the wrong magnetic order, or give one to a crystal that really has none."], "values": {"refractive_index_at_long_wavelengths": 2.6, "electronic_permittivity": 6.74, "refractive_index_at_589_nm": 2.64, "refractive_index_at_589_nm_by_polarisation": {"along a": 2.38, "perpendicular to the ab plane": 2.54, "along b": 2.96}, "birefringence_at_long_wavelengths": 0.54, "birefringence_at_589_nm": 0.577, "abbe_number": null, "onset_of_direct_absorption_at_1_per_μm_eV": 1.36, "onset_above_band_gap_eV": 0.12, "onset_of_direct_absorption_at_10_per_μm_eV": 1.94, "direct_absorption_at_589_nm_per_μm": 6.6, "efficiency_of_an_ideal_solar_cell_0.5_μm_thick_by_direct_absorption_percent": 29.1}, "structure": {"cell": {"a": 9.097, "b": 3.723, "c": 9.681, "beta": 116.1}, "sites": [["Cs", "2e", 0.2345, 0.25, 0.2561], ["Co", "2e", 0.0796, 0.25, 0.6058], ["Hf", "2e", 0.6869, 0.25, 0.1613], ["S", "2e", 0.1312, 0.25, 0.8594], ["S", "2e", 0.52, 0.25, 0.8596], ["S", "2e", 0.7962, 0.25, 0.4473]], "relaxed_in": "r²SCAN", "starting_structure": "a calculated one from the Alexandria database"}, "ground_state": {"method": "r²SCAN", "program": "dft", "energy_above_hull_meV_per_atom": 0, "magnetic_order": "antiferromagnetic"}, "notes_on_the_results": {"notes": ["Every transition is moved up by 0.54 eV, which makes the least direct gap 1.35 eV, as in HSE06. The band gap in HSE06 is 1.24 eV, and without phonons nothing is absorbed between the two.", "The transition across r²SCAN's least direct gap, at the zone-boundary point k = (0, 0, 0.5), is weak: its Kane energy 2|p|²/m is 0.11 eV, as a mean over polarisations. The first transition at that point whose mean Kane energy is 1 eV or more lies 1.91 eV higher.", "Some polarisation reaches 1 per μm at 1.35 eV, and at 1.75 eV all of them do, a spread of 0.39 eV. The first polarisation lies at 55° from c and the last at 31° from a, 88° apart.", "Up to 8 eV, the mean ε₂, smoothed by 0.1 eV, has peaks of 2.4 at 2.0 eV, 4.7 at 3.2 eV, 5.3 at 4.0 eV and 6.3 at 7.0 eV.", "Light of 589 nm lies above the direct gap, so the index there is the real part of a complex one, which we haven't tested and which can change fast with the wavelength. The mean index doesn't rise from 656 nm to 486, where it is 2.92 and 2.90, so it has no Abbe number.", "Sunlight (AM1.5G) offers 38.1 mA/cm² above the band gap of 1.24 eV, of which a film 500 nm thick on a mirror, with no reflection at its front, absorbs 33.6 by direct transitions. With only the radiative loss of a perfect absorber with that gap, a film's efficiency would be 29.1%.", "The remaining notes are on the crystal's structure and ground state.", "Against the structure on which the magnetic orders were first compared, the lowest one's relaxation shifts atoms by up to 0.10 Å."]}, "run_times": {"this_property": ["HSE06 single point with band energies (12 atoms, 36 k-points, bands at 6 k-points, spin-polarised): 2.5 min on 16 vCPUs (Intel Xeon).", "r²SCAN single point with independent-particle optics (12 atoms, 140 k-points, 70-point k-mesh for the optics, 145 bands, k·p interpolation between the k-points, spin-polarised): 2.2 min on 16 vCPUs (Intel Xeon).", "r²SCAN single point with independent-particle optics (12 atoms, 140 k-points, 1 k-point for the optics, 39 empty bands, spin-polarised): 2.0 min on 16 vCPUs (Intel Xeon).", "Together these used 1.8 vCPU-hours."]}}